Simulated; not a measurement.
{"formula": "RbCuPu2S4", "space_group": "Cmcm", "property": "Bader charges", "method": {"name": "r²SCAN, with Bader's analysis of the density", "program": "our DFT code", "known_error": "In our tests on over 100 crystals, our DFT code's and VASP's mean charges of an element differed by 0.01 e in the median, and by about 0.3 e at most, in perchlorates, where our DFT code's match a calculation with all the electrons."}, "notes": ["Sites are numbered by element in the order of the structure's list, and are given only where an element's atoms differ by 0.05 e or more.", "A Bader charge is not an oxidation state: in a salt it's usually smaller, and in an alloy it also counts how the atoms share the space.", "Our own script averages the atoms' charges, and gives any maximum of the density on a bond between two like atoms of a non-metal or metalloid to those atoms.", "The values leave out spin–orbit coupling.", "The remaining notes are on the crystal's structure and ground state.", "A partly filled 5f shell has several states in r²SCAN, and a calculation can end in one that is up to 0.1 eV per atom above the lowest, with another gap and another ranking of the magnetic orders.", "r²SCAN puts the filled 5f levels of plutonium too high and the empty ones too low, so the real gap may be much wider than r²SCAN's.", "r²SCAN can choose the wrong magnetic order, or give one to a crystal that really has none."], "caution": "The crystal's structure or ground state is in some doubt; see the notes after the results.", "structure": {"cell": {"a": 4.04, "b": 14.091, "c": 13.829}, "sites": [["Rb", "4c", 0, 0.1067, 0.25], ["Cu", "4c", 0, 0.8349, 0.25], ["Pu", "8f", 0, 0.3673, 0.0593], ["S", "4a", 0, 0, 0], ["S", "4c", 0, 0.424, 0.25], ["S", "8f", 0, 0.2574, 0.6113]], "relaxed_in": "r²SCAN", "starting_structure": "a calculated one from the Alexandria database"}, "values": {"mean_charges_e": {"Rb": 0.82, "Cu": 0.47, "Pu": 1.8, "S": -1.22}, "charges_of_unlike_sites_e": {"S1": -1.32, "S2": -1.15, "S3": -1.21}, "mean_basin_volumes_Å3": {"Rb": 26.2, "Cu": 13.7, "Pu": 20.7, "S": 28.9}}, "ground_state": {"method": "r²SCAN", "program": "our DFT code", "energy_above_hull_meV_per_atom": 0, "magnetic_order": "antiferromagnetic"}, "notes_on_the_results": {"notes": ["The remaining notes are on the crystal's structure and ground state.", "The ground state's moments on plutonium are the spins alone, without the orbital moments that spin–orbit coupling brings. The real moments on plutonium, and their order, may be quite different, or they may vanish.", "The ground state's band edges weren't searched for again with spin–orbit coupling, so its gap with that may be too wide."]}, "run_times": {"this_property": ["Our DFT code, r²SCAN single point with Bader charges (32 atoms, 48 k-points, spin-polarised): 63 s on 16 vCPUs (AMD EPYC)."]}}